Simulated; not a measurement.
{"formula": "RbAlBr6", "space_group": "P1", "property": "electric field gradients and quadrupole couplings", "method": {"name": "r²SCAN+rVV10", "program": "dft", "known_error": "In our tests on 74 crystals, 83 quadrupole couplings of various elements lay typically 10% from the measured ones, and within 25% four times in five, though small ones can be far off."}, "notes": ["The gradients are for atoms at rest. Vzz is the tensor's principal value of largest size. A coupling is the size of eQVzz/h, for the isotope's tabulated quadrupole moment Q (Stone, IAEA, INDC(NDS)-0833, 2021). A site's number counts its element's sites in the structure's order.", "The remaining notes are on the crystal's structure and ground state.", "The gap of a halide in r²SCAN+rVV10 is typically 25 to 35% too narrow, by our tests."], "caution": "The crystal's structure or ground state is in some doubt; see the notes after the results.", "values": {"sites": {"Rb": {"Vzz_1e21_V_per_m2": -2.15, "asymmetry": 0.67, "isotope": "87Rb", "quadrupole_coupling_size_MHz": 6.93, "highest_NQR_line_MHz": 3.72}, "Al": {"Vzz_1e21_V_per_m2": -0.35, "asymmetry": 0.35, "isotope": "27Al", "quadrupole_coupling_size_MHz": 1.24, "highest_NQR_line_MHz": 0.363}, "Br1": {"Vzz_1e21_V_per_m2": 22.5, "asymmetry": 0.67, "Vzz_axis": "towards a neighbouring Al", "isotope": "79Br", "quadrupole_coupling_size_MHz": 168, "highest_NQR_line_MHz": 89.9}, "Br2": {"Vzz_1e21_V_per_m2": 97.6, "asymmetry": 0.04, "Vzz_axis": "towards a neighbouring Br", "isotope": "79Br", "quadrupole_coupling_size_MHz": 729, "highest_NQR_line_MHz": 364}, "Br3": {"Vzz_1e21_V_per_m2": 28.4, "asymmetry": 0.18, "Vzz_axis": "towards a neighbouring Al", "isotope": "79Br", "quadrupole_coupling_size_MHz": 212, "highest_NQR_line_MHz": 107}, "Br4": {"Vzz_1e21_V_per_m2": 93.6, "asymmetry": 0.08, "Vzz_axis": "towards a neighbouring Br", "isotope": "79Br", "quadrupole_coupling_size_MHz": 698, "highest_NQR_line_MHz": 350}, "Br5": {"Vzz_1e21_V_per_m2": 28.4, "asymmetry": 0.2, "Vzz_axis": "towards a neighbouring Al", "isotope": "79Br", "quadrupole_coupling_size_MHz": 212, "highest_NQR_line_MHz": 107}, "Br6": {"Vzz_1e21_V_per_m2": 22.3, "asymmetry": 0.69, "Vzz_axis": "towards a neighbouring Al", "isotope": "79Br", "quadrupole_coupling_size_MHz": 166, "highest_NQR_line_MHz": 89.6}}}, "structure": {"cell": {"a": 5.622, "b": 6.75, "c": 8.193, "alpha": 92.56, "beta": 73.79, "gamma": 69.39}, "sites": [["Rb", "1a", 0, 0, 0], ["Al", "1a", 0.0102, 0.138, 0.4947], ["Br", "1a", 0.1129, 0.3282, 0.6892], ["Br", "1a", 0.1332, 0.4884, 0.1393], ["Br", "1a", 0.3958, 0.9411, 0.271], ["Br", "1a", 0.537, 0.4733, 0.9317], ["Br", "1a", 0.8364, 0.9039, 0.6281], ["Br", "1a", 0.7027, 0.3817, 0.3883]], "relaxed_in": "r²SCAN+rVV10", "starting_structure": "a calculated one from the Open Quantum Materials Database"}, "ground_state": {"method": "r²SCAN+rVV10", "program": "dft", "energy_above_hull_meV_per_atom": 26, "magnetic_order": "none"}, "notes_on_the_results": {"notes": ["By Löwdin's projections, Br2's p orbital along the axis of Vzz holds 1.13 electrons, and the two across it 1.97 each on average; Br3's p orbital along the axis of Vzz holds 1.65 electrons, and the two across it 1.91 each on average; Br4's p orbital along the axis of Vzz holds 1.16 electrons, and the two across it 1.97 each on average. These counts move charge from anions to cations, so they compare only between sites with like neighbours, and to about 0.03 electron. In our tests such counts followed large changes of a gradient, but not always those of about 10%.", "The remaining notes are on the crystal's structure and ground state.", "The crystal's relaxation moved far from the starting structure."]}, "run_times": {"this_property": ["r²SCAN+rVV10 single point with electric field gradients (8 atoms, 144 k-points): 12 s on 16 vCPUs (Intel Xeon).", "r²SCAN+rVV10 single point (8 atoms, 144 k-points): 18 s on 16 vCPUs (Intel Xeon).", "Together these used 8.0 vCPU-minutes."]}}